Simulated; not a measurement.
{"formula": "TaPt3", "space_group": "P2_1/m", "property": "relaxed structure and ground state", "method": {"name": "revPBE", "program": "dft", "in_general": "The crystal is relaxed with density functional theory in a plane-wave PAW code, using revPBE, a GGA functional, with spin. DFT starts from a learned potential's guess (PET-MAD or PET-OMat) where that lies near the starting structure, and from the starting structure too where the guess goes far. A few collinear magnetic orders are tried wherever a moment survives, and the relaxation keeps the starting symmetry unless such an order lowers it. All this is at 0 K, for perfectly ordered crystals, without zero-point energy, spin–orbit coupling, a Hubbard U or long-range dispersion forces."}, "structure": {"cell": {"a": 4.947, "b": 5.622, "c": 9.421, "beta": 100.62}, "sites": [["Ta", "2e", 0.121, 0.25, 0.3779], ["Ta", "2e", 0.2875, 0.25, 0.8728], ["Pt", "2e", 0.7077, 0.25, 0.1284], ["Pt", "2e", 0.8929, 0.25, 0.6245], ["Pt", "4f", 0.2087, 0.0013, 0.1227], ["Pt", "4f", 0.3801, -0.0013, 0.6257]], "relaxed_in": "revPBE", "starting_structure": "a measured one from the Crystallography Open Database", "before_relaxation": {"space_group": "P2_1/m", "cell": {"a": 4.869, "b": 5.537, "c": 9.267, "beta": 100.59}, "sites": [["Ta", "2e", 0.125, 0.25, 0.375], ["Ta", "2e", 0.2917, 0.25, 0.875], ["Pt", "2e", 0.7083, 0.25, 0.125], ["Pt", "2e", 0.875, 0.25, 0.625], ["Pt", "4f", 0.2083, 0, 0.125], ["Pt", "4f", 0.375, 0, 0.625]]}}, "values": {"volume_Å3_per_atom": 16.09, "density_g_per_cm3": 19.76, "formation_energy_eV_per_atom": -0.715, "band_gap_eV": 0.0, "magnetic_order": "none"}, "measured": ["Measured at an unlisted temperature: a = 4.869 Å, b = 5.537 Å, c = 9.267 Å and β = 100.59° (Transactions of the Metallurgical Society of AIME 233, 855, 1965; COD 1523695). The relaxed volume is 4.9% larger. In the measured cell, the relaxed fractional coordinates put every atom within 0.09 Å of its measured place."], "notes_on_the_results": {"notes": ["Relaxed TaPt₃: space group P2_1/m, 16 atoms in the primitive cell, 16.09 Å³ per atom, 19.76 g/cm³", "Neighbours: Ta1 has 12 Pt at 2.76 to 2.88 Å [anticuboctahedron]. Ta2 has 12 Pt at 2.76 to 2.88 Å [cuboctahedron]. Pt1 has 8 Pt (2 at 2.81, 2 at 2.83 and 4 at 2.85 Å) and 4 Ta (2 at 2.81, 1 at 2.82 and 1 at 2.88 Å) [cuboctahedron]. Pt2 has 4 Ta (2 at 2.76 and 2 at 2.81 Å) and 8 Pt at 2.79 to 2.91 Å [anticuboctahedron]. Pt3 has 8 Pt at 2.80 to 2.89 Å and 4 Ta at 2.83 to 2.88 Å [cuboctahedron]. Pt4 has 8 Pt at 2.79 to 2.91 Å and 4 Ta (2 at 2.83 and 2 at 2.84 Å) [anticuboctahedron]. The shortest Ta–Ta distance is 3.96 Å.", "Formation energy: −0.715 eV per atom, from bcc Ta (space group Im-3m) and fcc Pt (space group Fm-3m).", "Magnetism: no moments. No lower state came from starting with parallel or opposed spins.", "Band gap (revPBE): none, so it is a metal. The density of states at the Fermi level, averaged over about 0.1 eV, is 0.37 per eV per atom."]}, "run_times": {"this_calculation": ["The learned potential PET-MAD, first guess at the structure, which DFT may not use (16 atoms): 11 s on 4 vCPUs (AMD EPYC).", "revPBE single point, 3 runs (16 atoms): from 12 s (120 k-points, light settings) to 30 s (36 k-points, spin-polarised) on 4 vCPUs (Intel Xeon), summing to 63 s.", "revPBE single point, 9 runs: from 6 s to 25 s (both of those: 16 atoms, 120 k-points, spin-polarised, light settings) on 16 vCPUs, summing to 2.1 min.", "revPBE relaxation (16 atoms, 168 k-points, 6 steps): 13 s on 16 vCPUs (AMD EPYC).", "revPBE single point with band energies (16 atoms, 192 k-points, bands at 267 k-points): 16 s on 16 vCPUs (AMD EPYC).", "Together these used 47 vCPU-minutes."]}}